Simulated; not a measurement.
{"formula": "Au5AlSn2", "space_group": "C2/m", "property": "electric field gradients and quadrupole couplings", "method": {"name": "r²SCAN", "program": "dft", "known_error": "These runs use's own PAW data, which differ from the ground state's."}, "notes": ["The gradients are for atoms at rest. Vzz is the tensor's principal value of largest size. A coupling is the size of eQVzz/h, for the isotope's tabulated quadrupole moment Q (Stone, IAEA, INDC(NDS)-0833, 2021). A site's number counts its element's sites in the structure's order.", "Spin–orbit coupling is left out, which can move the gradients at and beside Au and Sn. In our tests it moved some heavy elements' by next to nothing, and Bi's in Bi₂Se₃ by over half."], "caution": "Some of these results are doubtful; see the notes after them.", "values": {"sites": {"Au1": {"Vzz_1e21_V_per_m2": 24.6, "asymmetry": 0.35, "Vzz_axis": "at 65° to its shortest bond (to Al)", "isotope": "197Au", "quadrupole_coupling_size_MHz": 326, "highest_NQR_line_MHz": 166}, "Au2": {"Vzz_1e21_V_per_m2": -10.4, "asymmetry": 0.98, "isotope": "197Au", "quadrupole_coupling_size_MHz": 138, "highest_NQR_line_MHz": 79.2}, "Al": {"Vzz_1e21_V_per_m2": 5.64, "asymmetry": 0.12, "isotope": "27Al", "quadrupole_coupling_size_MHz": 20.0, "highest_NQR_line_MHz": 5.98}, "Sn": {"Vzz_1e21_V_per_m2": -7.74, "asymmetry": 0.82}}}, "structure": {"cell": {"a": 9.05, "b": 7.046, "c": 5.181, "beta": 98.07}, "sites": [["Au", "2a", 0, 0, 0], ["Au", "8j", 0.119, 0.3001, 0.3236], ["Al", "2c", 0, 0, 0.5], ["Sn", "4i", 0.326, 0, 0.1615]], "relaxed_in": "r²SCAN", "starting_structure": "a calculated one from the Alexandria database"}, "ground_state": {"method": "r²SCAN", "program": "dft", "energy_above_hull_meV_per_atom": 115, "magnetic_order": "none"}, "notes_on_the_results": {"notes": ["By Löwdin's projections in the DFT code, Au1's d orbitals hold 9.67 electrons, and dxy + dx²−y² − (dxz + dyz)/2 − dz² is −0.01, with z along the axis of Vzz; Au2's d orbitals hold 9.67 electrons, and dxy + dx²−y² − (dxz + dyz)/2 − dz² is +0.03, with z along the axis of Vzz. These counts move charge from anions to cations, so they compare only between sites with like neighbours, and to about 0.03 electron. A positive imbalance makes Vzz more positive, but uneven p orbitals, which aren't counted, often outweigh it.", "The gradient at Au1 and Au2 is less sure than the known error says. Those of linear gold(I) were 11 to 38% too small, and those of square-planar gold(III) up to 1.9 mm/s off, most of all where the measured one is near zero.", "At Al and Sn, a coarser mesh of k-points may change the gradient by up to a quarter, or by 0.04 × 10²¹ V/m² where it is small.", "Where the asymmetry is near 1, Vzz's sign and axis say little."]}, "run_times": {"this_property": ["r²SCAN single point with electric field gradients (8 atoms, 2,548 k-points): 53 s on 16 vCPUs (Intel Xeon).", "r²SCAN single point with electric field gradients on a coarser k-mesh as a check (8 atoms, 1,200 k-points): 1.9 min on 4 vCPUs (Intel Xeon).", "r²SCAN single point (8 atoms, 600 k-points): 11 s on 16 vCPUs (AMD EPYC).", "Together these used 25 vCPU-minutes."]}}